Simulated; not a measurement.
{"formula": "TlBaSBr", "space_group": "R3m", "property": "effective masses", "method": {"name": "r²SCAN+rVV10 without spin–orbit coupling or phonons, as the bare bands' conductivity masses, averaged over each edge's carriers at 300 K", "program": "The DFT code and BoltzTraP2 26.3.1", "known_error": "In our tests against HSE06 with spin–orbit coupling, r²SCAN's mean masses were 8% off for the electrons of 12 semiconductors and 13% off for the holes of nine, which were mostly too light."}, "notes": ["A carrier's mass is the harmonic mean over directions.", "The distance to the next band is the least at one k-point, among the states within 0.1 eV of the edge.", "Spin–orbit coupling on its heavy atoms can change the masses markedly.", "Coordinates of k are in the reciprocal axes of the conventional cell.", "The remaining notes are on the crystal's structure and ground state.", "Without spin–orbit coupling, the gap in r²SCAN+rVV10 of a halide of Tl or Pb is typically about 10% too narrow.", "With spin–orbit coupling a gap in r²SCAN+rVV10 is usually too narrow, so it needn't be nearer the real one than the gap without."], "structure": {"cell": {"a": 4.519, "c": 23.769}, "sites": [["Tl", "3a", 0, 0, 0], ["Ba", "3a", 0, 0, 0.1921], ["S", "3a", 0, 0, 0.5944], ["Br", "3a", 0, 0, 0.776]], "relaxed_in": "r²SCAN+rVV10", "starting_structure": "a calculated one from the Alexandria database"}, "values": {"electron_mass_mₑ": 0.74, "electron_masses_by_direction_mₑ": {"in the ab plane": 0.7, "along c": 0.84}, "electron_density_of_states_mass_mₑ": 0.7, "effective_density_of_conduction_states_at_300_K_per_cm3": 1.5e+19, "conduction_bottom_at": "zone-boundary point k = (0, 0, 1.5)", "distance_to_the_next_conduction_band_eV": 0.75, "hole_mass_mₑ": 1.2, "hole_masses_by_direction_mₑ": {"in the ab plane": 1.5, "along c": 0.89}, "hole_density_of_states_mass_mₑ": 1.2, "effective_density_of_valence_states_at_300_K_per_cm3": 3.2e+19, "valence_top_at": "zone-boundary point k = (0, 0, 1.5)", "distance_to_the_next_valence_band_eV": 0.62}, "ground_state": {"method": "r²SCAN+rVV10", "program": "dft", "energy_above_hull_meV_per_atom": 63, "magnetic_order": "none"}, "run_times": {"this_property": ["r²SCAN+rVV10 single point with band energies, 4 runs (4 atoms, 64 k-points): from 5 s (bands at 22 k-points) to 19 s (bands at 285 k-points) on 4 vCPUs (Intel Xeon), summing to 49 s.", "r²SCAN+rVV10 single point with band energies, 2 runs (4 atoms, 64 k-points, bands at 320 k-points): 11 to 12 s each on 16 vCPUs (Intel Xeon).", "BoltzTraP2, band interpolation and Boltzmann transport (4 atoms, 2 bands, 518 irreducible k-points): 21 s on 4 vCPUs (AMD EPYC).", "Together these used 11 vCPU-minutes."]}}